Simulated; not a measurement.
{"formula": "Mg8RhAg2", "space_group": "C2/m", "property": "Bader charges", "method": {"name": "r²SCAN, with Bader's analysis of the density", "program": "our DFT code", "known_error": "In our tests on over 100 crystals, our DFT code's and VASP's mean charges of an element differed by 0.01 e in the median, and by about 0.3 e at most, in perchlorates, where our DFT code's match a calculation with all the electrons."}, "notes": ["A Bader charge is not an oxidation state: in a salt it's usually smaller, and in an alloy it also counts how the atoms share the space.", "Our own script averages the atoms' charges, and gives any maximum of the density on a bond between two like atoms of a non-metal or metalloid to those atoms.", "Electrons between the atoms, as in an electride, count as an atom's unless the density has a maximum there."], "structure": {"cell": {"a": 15.001, "b": 4.631, "c": 6.623, "beta": 112.15}, "sites": [["Mg", "4i", 0.1057, 0, 0.426], ["Mg", "4i", 0.1602, 0, 0.9223], ["Mg", "4i", 0.3229, 0, 0.7654], ["Mg", "4i", 0.4785, 0, 0.2186], ["Rh", "2a", 0, 0, 0], ["Ag", "4i", 0.3128, 0, 0.3287]], "relaxed_in": "r²SCAN", "starting_structure": "a calculated one from the Alexandria database"}, "values": {"mean_charges_e": {"Mg": 1.41, "Rh": -5.07, "Ag": -3.11}, "mean_basin_volumes_Å3": {"Mg": 7.9, "Rh": 58.0, "Ag": 46.0}}, "ground_state": {"method": "r²SCAN", "program": "our DFT code", "energy_above_hull_meV_per_atom": 40, "magnetic_order": "none"}, "run_times": {"this_property": ["Our DFT code, r²SCAN single point with Bader charges (11 atoms, 432 k-points): 16 s on 16 vCPUs (AMD EPYC)."]}}